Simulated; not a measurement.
{"formula": "Mg2NiIr", "space_group": "Fm-3m", "property": "orbital make-up of the electronic states", "method": {"name": "r²SCAN, with Löwdin's projections of the states", "program": "our DFT code", "known_error": "In our tests on 61 crystals, our DFT code and VASP agreed within 0.05 eV on a centre and 1 point on a share nine times in ten, but another choice of orbitals often changes a share by 10 to 60% of itself, and typically moves a centre by 0.1 eV, or by 0.3 for an early metal's d and 0.7 for a metal's p."}, "notes": ["Our DFT code projects the states on free atoms' orbitals, made orthogonal by Löwdin's method, and our own script averages over energy, so counts and shares are approximate.", "A shell's centre is the mean energy of the middle 80% of its filled states, over all its element's atoms, and its marks are the means around their 10% and 90% points. Its count includes its share of the bonds, so a formally empty shell has one too.", "Energies are from the Fermi level, and states are counted down to −12 eV. A shell may have gaps between its marks, so its centre is a mean and needn't be a level. Weight in a distant band can pull a mark far out, and the centre too.", "Densities of states are of both spins, and are converged to about 5%, except beside narrow peaks and in dips. Those at the Fermi level are averaged over about 0.1 eV, so beside a steep edge they take in its tail.", "The rest of the states lies in shells that aren't named, such as most elements' outer s, or in no orbital, as between the atoms. Most metals' empty p shells aren't projected on, so their neighbours' counts and shares take in part of that weight.", "These states are calculated without spin–orbit coupling, which would split Ir 5d."], "values": {"filled_shells": {"Ni 3d": {"electrons_per_atom": 9.0, "centre_eV": -1.34, "lower_mark_eV": -2.7, "upper_mark_eV": -0.7}, "Ir 5d": {"electrons_per_atom": 8.7, "centre_eV": -2.13, "lower_mark_eV": -3.6, "upper_mark_eV": -0.8}}, "states_at_the_fermi_level_per_eV_per_atom": 0.4, "mean_states_per_eV_per_atom_in_ranges_from_the_fermi_level": {"−1.5 to 0 eV": 1.65, "−0.3 to 0 eV": 0.47, "0 to 0.3 eV": 0.32, "0 to 1.5 eV": 0.31}, "shares_at_the_fermi_level_percent": {"Ni 3d": 36, "Ir 5d": 31, "the rest": 34}, "states_at_the_fermi_level_per_eV_per_atom_of_its_element": {"Ni 3d": 0.58, "Ir 5d": 0.5}}, "structure": {"cell": {"a": 6.104}, "sites": [["Mg", "8c", 0.25, 0.25, 0.25], ["Ni", "4a", 0, 0, 0], ["Ir", "4b", 0.5, 0.5, 0.5]], "relaxed_in": "r²SCAN", "starting_structure": "a calculated one from the Alexandria database"}, "ground_state": {"method": "r²SCAN", "program": "our DFT code", "energy_above_hull_meV_per_atom": 62, "magnetic_order": "none"}, "notes_on_the_results": {"notes": ["Within 1.5 eV of the Fermi level the density of states, per eV and atom and averaged over about 0.1 eV, is highest (3.42) at −1.10 eV. It stays above half of that from −1.58 to −0.73 eV, which reaches beyond those 1.5 eV. Within 1.5 eV of the Fermi level it is lowest (0.17) at +0.35 eV."]}, "run_times": {"this_property": ["Our DFT code, r²SCAN single point with density of states (4 atoms, 10×10×10 k-mesh, 19×19×19 k-mesh for the density of states): 10 s on 4 vCPUs (AMD EPYC)."]}}